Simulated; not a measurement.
{"formula": "Ba4AsI5", "space_group": "C2/m", "property": "band gap", "method": {"name": "HSE06, without phonons or spin–orbit coupling, but for the values that name the coupling", "program": "dft", "known_error": "In our tests on 150 semiconductors to which it gave 1 to 4 eV, HSE06 missed the measured gap by 0.3 eV on average, and was up to about 1 eV too narrow in ionic ones."}, "notes": ["The change that spin–orbit coupling makes to the gap is from HSE06 made self-consistent with it.", "In our tests on 16 gaps under 4 eV, HSE06 with the coupling was 0.2 eV narrower than measured on average, and it can be 1 eV narrower in an ionic crystal.", "Coordinates of k are in the reciprocal axes of the conventional cell."], "structure": {"cell": {"a": 21.4, "b": 4.931, "c": 9.474, "beta": 108.09}, "sites": [["Ba", "4i", 0.1613, 0, 0.1125], ["Ba", "4i", 0.497, 0, 0.765], ["As", "2a", 0, 0, 0], ["I", "2c", 0, 0, 0.5], ["I", "4i", 0.332, 0, 0.1473], ["I", "4i", 0.328, 0, 0.6318]], "relaxed_in": "r²SCAN+rVV10", "starting_structure": "a calculated one from the Alexandria database"}, "values": {"band_gap_eV": 2.27, "gap_type": "indirect, but nearly direct", "valence_top_at": "Γ", "conduction_bottom_at": "zone-boundary point k = (1, 0, 0)", "least_direct_gap_eV": 2.28, "least_direct_gap_at": "zone-boundary point k = (1, 0, 0)", "band_gap_with_spin_orbit_eV": 2.19, "gap_type_with_spin_orbit": "direct, or nearly so", "least_direct_gap_with_spin_orbit_eV": 2.19}, "ground_state": {"method": "r²SCAN+rVV10", "program": "dft", "energy_above_hull_meV_per_atom": 53, "band_gap_eV": 1.85, "band_gap_with_spin_orbit_eV": 1.78, "magnetic_order": "none"}, "run_times": {"this_property": ["HSE06 single point with band energies (10 atoms, 30 k-points, bands at 6 k-points): 35 s on 32 vCPUs (Intel Xeon).", "HSE06 single point with band energies (10 atoms, 10 k-points, bands at 1 k-point): 13 s on 16 vCPUs (Intel Xeon).", "HSE06+SOC single point with band energies (10 atoms, 10 k-points, bands at 1 k-point): 53 s on 32 vCPUs (AMD EPYC).", "Together these used 50 vCPU-minutes."]}}